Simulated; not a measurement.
{"formula": "ZrMoMn4", "space_group": "F-43m", "property": "optical response and colour of a metal", "method": {"name": "r²SCAN", "program": "dft", "known_error": "In our tests on 21 metals, its reflectance near 633 nm missed the measured one by 4 percentage points in the median, but by 19 to 28 in copper, TiN and AuAl₂, and in an earlier test by 38 in VN."}, "notes": ["The spectrum is that of independent particles, without local fields or spin–orbit coupling. The free electrons' damping isn't calculated, but taken as 0.1 eV. The transitions between bands are smeared by 0.1 eV, and their lifetimes, which would smooth peaks and dips, are left out.", "A reflectance is a flat surface's at normal incidence, and the colour is that of its mirror reflection in daylight. They and ε are means over polarisations. The film is free-standing and has that mean ε, and the sunlight is AM1.5G. The sphere is far smaller than the wavelength, and a value for a range is a mean over photon energy.", "These are the figures of the magnetic order that is given, and can change much with that order. The plasma energy and colour can be far off if the moments are false. Its magnetic order, with its orbitals, has less symmetry than the structure, and so adds to any difference between polarisations. Domains, or warmth, would average that part out.", "The lowest plasmon is taken as the first energy at which ε₁ rises through zero with an ε₂ under 2, or under 5 if that zero is sharp. The strongest peak of energy loss can lie far higher. Over 8 eV ε₁ often grazes zero, so the plasmon can be many eV wide, and another zero could have counted. Its energy hasn't been tested against measurement.", "The remaining notes are on the crystal's structure and ground state.", "r²SCAN can give a metal moments that are too large, or that the real one lacks, and can choose the wrong order.", "r²SCAN's large moments on Mn made several metals' volumes over 5% too large in our tests."], "caution": "The crystal's structure or ground state is in some doubt; see the notes after the results.", "values": {"unscreened_plasma_energy_of_free_electrons_eV": 1.68, "lowest_plasmon_eV": 16.81, "interband_onset_eV": null, "reflectance_percent": {"450 nm": 56, "550 nm": 55, "633 nm": 56, "650 nm": 57}, "permittivity_at_633_nm": {"ε1": 2.7, "ε2": 26}, "interband_ε2": {"0.5 eV": 63, "0.75 eV": 49, "1 eV": 39, "1.25 eV": 40, "1.5 eV": 31, "2 eV": 25, "3 eV": 19, "5 eV": 11}, "colour_CIELAB": {"L*": 79, "a*": 0, "b*": 0, "C*": 0}, "sunlight_absorbed_by_an_opaque_piece_percent": 42, "daylight_through_a_10_nm_film_percent": 17, "width_of_hyperbolic_range_eV": null, "absorption_of_a_small_sphere_in_water_um2_per_um3": {"400 to 700 nm": 11, "700 to 1350 nm": 3.8}, "mean_interband_ε2_from_800_to_2500_nm": 43}, "structure": {"cell": {"a": 7.142}, "sites": [["Zr", "4a", 0, 0, 0], ["Mo", "4c", 0.25, 0.25, 0.25], ["Mn", "16e", 0.6247, 0.6247, 0.6247]], "relaxed_in": "r²SCAN", "starting_structure": "a calculated one from the Alexandria database"}, "ground_state": {"method": "r²SCAN", "program": "dft", "energy_above_hull_meV_per_atom": 90, "magnetic_order": "antiferromagnetic"}, "notes_on_the_results": {"notes": ["The mean ε₁ first rises through zero at 9.16 eV, but with an ε₂ of 2.4 that is too damped to count as a plasmon. With such a loss a zero counts only if its width is under a fifth of its energy, and this one's width is 5.95 eV. The lowest zero that is sharp, or has little loss, is the plasmon at 16.81 eV.", "The mean ε₂ of the transitions between bands is already over 1 at 0.3 eV, the lowest energy that is looked at, so no onset is given. A clear window, in which it stays under 1 just above the plasmon, is looked for only where the plasmon lies under 5 eV.", "At 633 nm, by axis, ε is −0.64 + 30i along c, 1.9 + 23i along b and 7.0 + 24i along a. Depending on the polarisation, the reflectance runs from 53 to 61%, a contrast of 7 points by the unrounded values.", "The absorption of a small sphere of it in water has no strong, clear peak between 0.5 and 5 eV, but rises to 50 μm² per μm³ by 5 eV. The sphere's plasmon needs ε₁ near −3.5 and a small ε₂.", "From 1.92 eV to 2.79 eV, ε₁ is negative for one polarisation and positive for another, and that is the widest of several such stretches. But to count as hyperbolic it has to be larger in size than ε₂ in both, and no such range is 0.05 eV wide. Within that stretch it comes nearest at 2.16 eV, where ε is −2.0 + 26i along c and 7.5 + 26i along a.", "The order of its spins splits polarisations that the structure makes alike, so its contrast between polarisations and any hyperbolic range may owe something to that order, and aren't given as values.", "The remaining notes are on the crystal's structure and ground state.", "In its magnetic order, a distortion strains the crystal by up to 1.1% and shifts atoms by up to 0.05 Å, which is averaged out in the structure that is given."]}, "run_times": {"this_property": ["r²SCAN single point with independent-particle optics (12 atoms, 500 k-points, 203 bands, k·p interpolation between the k-points, spin-polarised): 3.2 min on 16 vCPUs (AMD EPYC)."]}}